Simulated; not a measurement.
{"formula": "Hf5Si4", "space_group": "P4_12_12", "property": "vacancy", "of": {"defect": "Si vacancy", "site": ["Si", "8b", 0.1464, 0.7958, 0.9271], "charge": 0}, "method": {"name": "r²SCAN supercell, relaxed in a fixed cell", "program": "dft", "known_error": "In 25 pure metals the vacancy's energy was 0.3 eV from the measured one on average and up to 1.1 eV off; no alloy or metallic compound was checked, and of magnetic compounds only two oxides, whose O vacancies were 0.3 and 0.9 eV too high."}, "notes": ["It is in a supercell of 72 atoms that repeats every 10.0 Å.", "Its cell was run without spin, so no moment was looked for.", "In the compound the chemical potential of Si is at most its element's, and wherever it is lower, the vacancy costs less by as much.", "An element's sites are numbered in the order in which the structure lists them.", "The values leave out spin–orbit coupling."], "caution": "The crystal's structure or ground state is in some doubt; see the notes after the results.", "values": {"formation_energy_with_its_atom_put_in_its_element_eV": 3.27, "the_same_with_no_atom_moved_eV": 3.6, "element_as": "Si (space group Fd-3m)", "change_of_net_moment_muB": null}, "structure": {"cell": {"a": 7.036, "c": 12.838}, "sites": [["Hf", "4a", 0.1745, 0.1745, 0], ["Hf", "8b", 0.0007, 0.8533, 0.1235], ["Hf", "8b", 0.002, 0.6524, 0.7165], ["Si", "8b", 0.0484, 0.3016, 0.8132], ["Si", "8b", 0.1464, 0.7958, 0.9271]], "relaxed_in": "r²SCAN", "starting_structure": "a calculated one from the Materials Project"}, "ground_state": {"method": "r²SCAN", "program": "dft", "energy_above_hull_meV_per_atom": 6, "magnetic_order": "none"}, "notes_on_the_results": {"notes": ["Of the sites that DFT relaxed, the cheapest is Si2.", "Relaxing moves the nearest atoms: 1 Si by 0.04 Å outwards; 7 Hf by between 0.17 Å inwards and 0.10 Å outwards.", "A learned potential (PET-OMat) gave DFT its first guesses, and found no other low minimum by pushing the atoms around this vacancy. Also relaxed: Si1, 0.18 eV higher (its largest move is Hf's 0.15 Å). That comparison is only on the relaxation's coarser k-points.", "The remaining notes are on the crystal's structure and ground state.", "Learned potentials relaxed some other structures of this formula and put them higher, and DFT didn't calculate them, so one may still be lower."]}, "run_times": {"this_property": ["The learned potential PET-OMat, relaxations of a supercell with a vacancy (71 atoms, 2 defect positions): 23 s on 16 vCPUs (Intel Xeon).", "r²SCAN relaxation in a fixed cell, 3 runs (3×3×3 k-mesh): from 3.0 min (72 atoms, 4 steps) to 3.7 min (71 atoms, 4 steps) on 16 vCPUs (AMD EPYC), summing to 10 min.", "r²SCAN single point, 4 runs: from 60 s (36 atoms, 54 k-points) to 12 min (71 atoms, 3×3×3 k-mesh) on 4 vCPUs (AMD EPYC), summing to 29 min.", "r²SCAN single point (71 atoms, 108 k-points): 6.8 min on 16 vCPUs (AMD EPYC).", "Together these used 6.5 vCPU-hours.", "Its runs, timed or not, include those on the perfect crystal, but not any shared ones behind its element's energy."]}}